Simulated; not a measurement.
{"fragment": "H2", "formula": "H2", "covered_by": "Me-amd*, 4 in the cell, or 2.4 a nm²", "abbreviations": {"Me-amd": "N,N'-dimethylacetamidinate, C4H9N2"}, "face": "Ru(10-15)", "about": "Part of a network of reactions for the thermal atomic layer deposition of Ru on itself. The slab was cut from the crystal at rev-vdW-DF2's lattice (a = 2.711, c = 4.276 Å), and is 7.2 Å thick, with its lowest 50% of atoms held. It has narrow (0001) terraces, between steps of both close-packed sorts. In rev-vdW-DF2's tests of this slab with Cl, CO and an adatom, a finer k-mesh than the energies' moved an energy of adsorption by up to 0.01 eV (0.6%), a wider cell (where the site was the same) by 0.01 eV (0.6%), and more held layers by 0.13 eV (7.0%), where the percentages are of those energies' mean size.", "method": "Plane-wave PAW DFT in our DFT code. rev-vdW-DF2 made the structures and vibrations, from starts that learned potentials proposed, and r²SCAN+rVV10, optB88-vdW and RPBE are single points on those structures. optB88-vdW is close kin to rev-vdW-DF2, so their agreement shows little. RPBE has no dispersion, so it binds large fragments too weakly, to the slab and to each other. A star marks what is adsorbed. Energies are electronic, with no zero-point energy unless they say so. PET-MAD ran with D3 dispersion. The slab is Ru100, with its lowest 50 atoms held, in a cell of 1.69 nm² by 25 Å, with a dipole correction. Its k-mesh is 2×2 shifted for structures and 2×2 shifted for energies, which are extrapolated from a Gaussian smearing of 0.2 eV. Each energy had a search for lower electronic states. rev-vdW-DF2's also tested for a magnet, and the other methods have spin only where it found one. In a bond or a structure the slab's atoms are marked (s) and the layer's (l), and z is from the slab's highest atom under the layer alone. Atoms count as bonded within 1.22 times the sum of their covalent radii plus 0.1 Å, and hollows of different stacking aren't told apart. Wavenumbers are with the slab held still, so by the reduced mass the stretch of a bond to one of its atoms is too low, by up to about half where that atom is much the lighter. The layer is held still too, so the stretch of a heavy atom's bond to one of its light atoms can be several times too low. The layer's copies are spectators, and whatever the equation names is added to them. Every structure has that same count, which stay whole on the slab but are arranged anew, and its energy is taken against the layer alone, as its own search arranged it, which needn't be the lowest way. What is added can squeeze the spectators into the rest of a small cell, which can cost more than on a wide face at this coverage. Only a metal atom that is added, bare or in a complex, may bond to spectators, and not if one of its ligands is their like. Any other bond to one counts as another species, and so as another step. Whether such a layer would form, or last at a process's temperature, isn't tested here.", "the_layer_alone_in_rev-vdW-DF2": {"copies_by_their_bonds": {"N to 1 Ru (×2)": 4}}, "known_errors": ["Against 9 binding energies of H, O and small molecules on Ru, Rh and Ir, derived from measurements, the mean absolute error was 0.33 eV (29% of the mean size) in rev-vdW-DF2, 0.49 (43%) in r²SCAN+rVV10, 0.33 (29%) in optB88-vdW and 0.29 (25%) in RPBE. In rev-vdW-DF2, all of them were too strong. RPBE's error is mostly that of NH₃ and two alkanes, which it binds too weakly or not at all. In rev-vdW-DF2, 7 differences between them of over 0.2 eV (0.61 on average) were 25% off, and 100% had the right sign. So rev-vdW-DF2 missed our pass mark (0.2 eV and 25%, with differences under 50% off and 85% right in sign). Trends between faces are barely tested. No measured case had a halogen, a precursor or a large ligand, or was on Mo or a compound.", "That check is of clean faces. Among spectators only two values were checked, water's binding among O on Ru and CO's barrier to burning among O on Rh (with 0.44 of a layer, against the measured 0.5), and the mean absolute error was 0.18 eV (20% of the mean size) in rev-vdW-DF2, 0.33 (37%) in r²SCAN+rVV10, 0.18 (21%) in optB88-vdW and 0.27 (30%) in RPBE. These are too few for a pass.", "A lower arrangement may exist. A fragment that is no step's reactant has seldom had such a start.", "Of 161 random states and tops on covered faces, a search twice as long from another seed found one lower by over 0.1 eV for 29 (18%), by 1.12 eV at most, and only a higher one for 25. It found one for 1 of the 2 that had none.", "In 14 random cases with no spin in the narrower cells, VASP's r²SCAN+rVV10 gave the saddles' heights over their two ends within 0.008 eV of this program's on average (1.0% of their mean size), and 0.04 eV at worst."], "search": "The learned potential PET-MAD relaxed 56 starts, and then 32 changes to the lowest. The starts brought the free molecule down onto the layer or into a hole in it, or took its poses from the clean face, so a lower form may lie behind a barrier. Some were set aside, as it broke up (12 starts). Another learned potential relaxed the lowest again. DFT relaxed 5 of the proposed structures.", "reaction": "H2(g) → H2*", "its_energy_eV": {"covered": {"rev-vdW-DF2": -0.43, "r²SCAN+rVV10": -0.59, "optB88-vdW": -0.36, "RPBE": -0.11, "range": "0.48 eV, 129% of their mean size (0.23 eV without RPBE)", "signs": "agree"}, "clean": {"rev-vdW-DF2": -0.61, "r²SCAN+rVV10": -0.76, "optB88-vdW": -0.55, "RPBE": -0.41}}, "rise_from_the_clean_face_eV": {"rev-vdW-DF2": 0.17, "r²SCAN+rVV10": 0.17, "optB88-vdW": 0.19, "RPBE": 0.3, "range": "0.13 eV, 63% of their mean size (0.02 eV without RPBE)", "signs": "agree"}, "in_rev-vdW-DF2": {"bonded": "H to 1 Ru (×2)", "bonded_on_the_clean_face": "H to 1 Ru (×2)", "bonds_to_the_slab_Å": {"H1–Ru(s)": [1.72], "H2–Ru(s)": [1.71]}, "own_bonds_Å": {"H1–H2": 0.98}, "bader_charge_e": -0.1, "bader_charges_e": {"H1": -0.07, "H2": -0.03}, "work_function_eV": {"the_layer_alone": 2.95, "with_it": 2.93}, "wavenumbers_cm-1": "183 259 352 645 1770 1991", "to_the_nearest_spectators_Å": ["H2–N(l) 3.08", "H2–H(l) 3.14", "H1–H(l) 3.17"], "structure_Å": "H1 0.00 0.00 0.93; H2 0.89 0.03 0.52; Ru(s) -0.22 -0.29 -0.75; N(l) 3.65 0.61 1.76; H(l) 0.92 3.04 1.42; H(l) -2.53 1.28 2.35"}, "notes": ["Some of the clean face's values are from a cell of another width."], "doubts": ["Some of these results are doubtful; see the notes after them."], "notes_on_the_results": {"doubts": ["In rev-vdW-DF2 2 of 5 starts of H2* didn't stay as they were. The lowest of those became 2 H*, 0.61 eV below the given state, which may be short-lived.", "On PET-MAD 12 of 56 starts of H2* broke up, so it may split where it reaches the slab, as most of those starts put it in a ready hole in the layer. Its state is only the lowest that stayed whole.", "On PET-MAD 29 of 40 starts of H2* on the clean face broke up, so it may split as it lands. Its state is only the lowest that stayed whole."]}, "run_times": ["a search for a fragment's layers with the learned potential PET-MAD (220 atoms): 7,335 s on 16 vCPUs (AMD EPYC).", "anneals by molecular dynamics, and relaxations with a learned potential, and not DFT (160 atoms): 135 s on one shared H100.", "relaxations with a learned potential, and not DFT, 2 runs (160 to 162 atoms): 3 to 5 s each on one shared H100.", "rev-vdW-DF2 relaxation of a slab in our DFT code, 9 runs (160 to 162 atoms): 395 to 1,128 s each on 16 vCPUs (AMD EPYC, Intel Xeon).", "rev-vdW-DF2 single point on a slab in our DFT code, with a search for lower electronic states, 6 runs (160 to 162 atoms): 194 to 823 s each on 16 vCPUs (AMD EPYC, Intel Xeon).", "a search for a fragment's poses with the learned potential PET-MAD (102 atoms): 306 s on 16 vCPUs (AMD EPYC).", "a search for a fragment's poses among spectators with the learned potential PET-MAD (162 atoms): 1,538 s on 16 vCPUs (AMD EPYC).", "r²SCAN+rVV10 single point on a slab in our DFT code, with a search for lower electronic states, 4 runs (160 to 162 atoms): 305 to 646 s each on 16 vCPUs (AMD EPYC, Intel Xeon).", "optB88-vdW single point on a slab in our DFT code, with a search for lower electronic states, 4 runs (160 to 162 atoms): 80 to 293 s each on 16 vCPUs (AMD EPYC, Intel Xeon).", "RPBE single point on a slab in our DFT code, with a search for lower electronic states, 4 runs (160 to 162 atoms): 51 to 212 s each on 16 vCPUs (AMD EPYC, Intel Xeon).", "rev-vdW-DF2 force constants of an adsorbate by finite differences in our DFT code (162 atoms): 638 s on 16 vCPUs (AMD EPYC).", "rev-vdW-DF2 relaxation with a molecule's height held in our DFT code, with the learned potential PET-MAD choosing the steps, 2 runs (162 atoms): 256 to 295 s each on 16 vCPUs (AMD EPYC, Intel Xeon)."]}